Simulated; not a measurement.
{"formula": "CaZrO3", "space_group": "R-3c", "property": "spin–orbit splittings at the band edges", "method": {"name": "r²SCAN with spin–orbit coupling", "program": "our DFT code", "known_error": "In our tests on 11 semiconductors with no atom heavier than tellurium, r²SCAN's split-off energies were typically 5% under the measured ones (in Carrier and Wei, arXiv:cond-mat/0403409), while its gaps are usually too narrow, and its spin splittings have had only one test against measurement (Sakano et al., arXiv:1205.3005)."}, "notes": ["The bands, and so the gap, were made self-consistent with spin–orbit coupling, with no atom moved.", "The crystal has an inversion, which with time reversal keeps every level twofold, so no band's spins are split.", "The remaining notes are on the crystal's structure and ground state.", "The gap in r²SCAN is typically 20 to 30% too narrow, by our tests."], "caution": "Some of these results are doubtful; see the notes after them.", "structure": {"cell": {"a": 5.706, "c": 13.996}, "sites": [["Ca", "6a", 0, 0, 0.25], ["Zr", "6b", 0, 0, 0], ["O", "18e", 0.4031, 0, 0.25]], "relaxed_in": "r²SCAN", "starting_structure": "a calculated one from the Open Quantum Materials Database"}, "values": {"r²SCAN_gap_without_the_coupling_eV": 4.47, "r²SCAN_gap_with_the_coupling_eV": 4.46, "valence_top_at": "Γ", "conduction_bottom_at": "Γ", "valence_spin_splitting_meV": 0, "valence_spin_splitting_coefficient_α_eV_Å": 0, "conduction_spin_splitting_meV": 0, "conduction_spin_splitting_coefficient_α_eV_Å": 0}, "ground_state": {"method": "r²SCAN", "program": "our DFT code", "energy_above_hull_meV_per_atom": 35, "magnetic_order": "none"}, "repeats": [{"of": "a study of the band edges with spin–orbit coupling", "report": ["VASP calculated the crystal again in r²SCAN with spin–orbit coupling, self-consistently and with no atom moved. VASP's levels were taken at the k-points of our DFT code's edges. The bands without the coupling are our DFT code's.", "Band gap with the coupling: 4.45 eV, direct, at Γ.", "Without the coupling, the conduction edge at Γ has three levels within 169 meV. With it, the second pair of levels there lies 149 meV higher than the first, and the third 199 meV higher. The closest fit to one threefold level has a split-off energy of 66 meV, with the reverse of the coupling's sign in p orbitals. That doesn't count as a value, since unrelated levels can fit an energy so far under their spread by chance.", "Without the coupling, the valence edge isn't a threefold level that lies clear of the other bands, so it gets no split-off energy.", "The crystal has an inversion, which with time reversal keeps every level twofold, so no band's spins are split."]}], "notes_on_the_results": {"notes": ["Without the coupling, the conduction edge at Γ has three levels within 169 meV. With it, the second pair of levels there lies 151 meV higher than the first, and the third 201 meV higher. The closest fit to one threefold level has a split-off energy of 67 meV, with the reverse of the coupling's sign in p orbitals. That doesn't count as a value, since unrelated levels can fit an energy so far under their spread by chance.", "Without the coupling, the valence edge isn't a threefold level that lies clear of the other bands, so it gets no split-off energy.", "The remaining notes are on the crystal's structure and ground state.", "The crystal lies 35 meV per atom above another structure of this formula, a measured one (COD 1532747) in space group Pnma."]}, "run_times": {"this_property": ["Our DFT code, r²SCAN+SOC single point with band energies (10 atoms, 4×4×4 k-mesh, with a search for the band edges over many further k-points): 7 s on 16 vCPUs (AMD EPYC)."]}}